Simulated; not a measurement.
{"formula": "Ba3Au2Ga2", "space_group": "Immm", "property": "orbital make-up of the electronic states", "method": {"name": "r²SCAN, with Löwdin's projections of the states", "program": "our DFT code", "known_error": "In our tests on 61 crystals, our DFT code and VASP agreed within 0.05 eV on a centre and 1 point on a share nine times in ten, but another choice of orbitals often changes a share by 10 to 60% of itself, and typically moves a centre by 0.1 eV, or by 0.3 for an early metal's d and 0.7 for a metal's p."}, "notes": ["Our DFT code projects the states on free atoms' orbitals, made orthogonal by Löwdin's method, and our own script averages over energy, so counts and shares are approximate.", "A shell's centre is the mean energy of the middle 80% of its filled states, over all its element's atoms, and its marks are the means around their 10% and 90% points. Its count includes its share of the bonds, so a formally empty shell has one too.", "Energies are from the Fermi level, and states are counted down to −12 eV, or −17 for Ba 5p, Ga 4s and Ga 4p. A shell may have gaps between its marks, so its centre is a mean and needn't be a level. Weight in a distant band can pull a mark far out, and the centre too.", "Densities of states are of both spins, and are converged to about 5%, except beside narrow peaks and in dips. Those at the Fermi level are averaged over about 0.1 eV, so beside a steep edge they take in its tail.", "The rest of the states lies in shells that aren't named, such as most elements' outer s, or in no orbital, as between the atoms. Most metals' empty p shells aren't projected on, so their neighbours' counts and shares take in part of that weight.", "The empty d shell of Ba is projected on for the shares, and not for the counts.", "The d shell of Ba is wide enough to take in part of the neighbours' states, so its weight at the Fermi level can be too high.", "These states are calculated without spin–orbit coupling, which would split Au 5d and Ba 5p."], "structure": {"cell": {"a": 4.697, "b": 4.932, "c": 19.165}, "sites": [["Ba", "2a", 0, 0, 0], ["Ba", "4j", 0.5, 0, 0.1836], ["Au", "4j", 0.5, 0, 0.3669], ["Ga", "4i", 0, 0, 0.4353]], "relaxed_in": "r²SCAN", "starting_structure": "a calculated one from the Alexandria database"}, "values": {"filled_shells": {"Ba 5p": {"electrons_per_atom": 6.0, "centre_eV": -14.18, "lower_mark_eV": -14.5, "upper_mark_eV": -13.8}, "Au 5d": {"electrons_per_atom": 9.8, "centre_eV": -4.66, "lower_mark_eV": -5.0, "upper_mark_eV": -4.3}, "Ga 4s": {"electrons_per_atom": 1.5, "centre_eV": -6.03, "lower_mark_eV": -7.9, "upper_mark_eV": -1.7}, "Ga 4p": {"electrons_per_atom": 2.8, "centre_eV": -2.14, "lower_mark_eV": -6.9, "upper_mark_eV": -0.4}}, "states_at_the_fermi_level_per_eV_per_atom": 0.53, "mean_states_per_eV_per_atom_in_ranges_from_the_fermi_level": {"−1.5 to 0 eV": 0.54, "−0.3 to 0 eV": 0.48, "0 to 0.3 eV": 0.64, "0 to 1.5 eV": 0.89}, "shares_at_the_fermi_level_percent": {"Ba 5d": 51, "Ga 4p": 26, "Au 5d": 2, "Ga 4s": 2, "the rest": 19}, "states_at_the_fermi_level_per_eV_per_atom_of_its_element": {"Ba 5d": 0.63, "Au 5d": 0.046, "Ga 4s": 0.036, "Ga 4p": 0.49}}, "ground_state": {"method": "r²SCAN", "program": "our DFT code", "energy_above_hull_meV_per_atom": 57, "magnetic_order": "none"}, "notes_on_the_results": {"notes": ["Within 1.5 eV of the Fermi level the density of states, per eV and atom and averaged over about 0.1 eV, is highest (1.21) at +0.50 eV. It stays above half of that from +0.08 to +1.43 eV. Within 1.5 eV of the Fermi level it is lowest (0.37) at −1.15 eV."]}, "run_times": {"this_property": ["Our DFT code, r²SCAN single point with density of states, 2 runs (7 atoms, 8×8×8 k-mesh, 15×15×15 k-mesh for the density of states): 42 to 43 s each on 16 vCPUs (AMD EPYC).", "Of these, the runs added for the analysis of the shells (methods run: r²SCAN) used 11 vCPU-minutes.", "Of these, the runs added for the analysis of the Fermi level (methods run: r²SCAN) used 11 vCPU-minutes.", "A calculation may also rest on runs that weren't added for it."]}}